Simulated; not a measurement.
{"title": "Cl₂ breaking its Cl–Cl bond, on bare Ni(111)", "sort": "an etchant's dissociation", "process": "chemical etching, by neutral molecules or atoms in a vacuum, with no ions, light or solvent", "equation": "the surface + Cl₂(g) → 2 Cl (each on 3 Ni)", "notation": "A star marks an atom that is bound to the rest of the solid, a dot a dangling bond, and (g) one molecule or atom in the gas.", "surface": "bare Ni(111).", "molecules": ["Cl₂, chlorine"], "series": [{"series": "A molecule breaks one of its bonds on a bare surface (the surface: bare Ni(111))", "what_changes": "the etchant", "here": "Cl₂"}, {"series": "A molecule breaks one of its bonds on a bare surface (the etchant: Cl₂)", "what_changes": "the surface and its site", "here": "bare Ni(111)"}], "method": {"slab": "The slab was cut from the bulk crystal, with 4 atomic layers. The lowest 2 are held at the bulk's places. For this record DFT relaxed all but the 32 held atoms of the slab's 64 (Ni₆₄), in a periodic cell of 9.80 by 9.80 Å at 120° (0.83 nm²) that is 22.5 Å high.", "dft": "Plane-wave PAW DFT, with a cutoff of 510 eV (around which the plane waves fade out), a 3×3 mesh of k-points shifted from Γ by 0.5 and 0.5 of a step, Gaussian smearing of 0.2 eV and a dipole correction. Each gas is one molecule in a box, at the same cutoff. Structures were converged on r²SCAN+rVV10's own forces, to 0.03 eV/Å unless a doubt says otherwise, by our optimiser, in which a learned potential only chooses the next point. Each energy is then a single point with a search for lower electronic states, magnetic ones included. That search keeps the metal's magnetic order.", "search": "Paths were searched with the potential PET-MAD (PET-MAD-S 1.6, learned from r²SCAN without spin), with D3(BJ) added. From 2 choices of reacting atoms it relaxed 80 poses with the bonds half made, tried to climb from 16 of them to saddles, and drove the bonds from 10 other starts, and found 10 paths, repeats included. The choices were of these sorts: with only Cl drawn to Ni; with Cl drawn to Ni and Cl to Ni. One of the lowest paths was then tried in DFT. A lower path, or another reaction altogether, may exist. Any barrier between the gas and the path's start wasn't searched for in DFT. Beside those counts, a second search from 39 new starts, with another learned potential, offered DFT no further path. The lowest product was sought from poses of the whole gas, and then by 406 relaxations in another learned potential, with the fragments set down at random sites or as in like cases' products. DFT relaxed 4 of the forms that those searches gave. The times that are listed leave out those searches' runs on the potentials.", "zero_point_terms": "They are harmonic, from the vibrations of 4 atoms at and around the reacting bonds, with all the others held.", "warnings": "The optimiser's points go through the program's interface for dynamics, which can warn of a trajectory's energy whenever the search jumps to an unrelated structure. A real change of electronic state at a given structure shows against its single point, and is then listed as a doubt."}, "known_errors": ["This sort of step hasn't been checked against measurements. Where 17 saddles from the same search were set against experiments, mostly for small molecules on silicon and metals, r²SCAN+rVV10's energy from the gas was off by 0.38 eV on average (70% of their mean size), and too low in 16. In a related check of 14 measured bonds of H, O, Cl and I atoms to metals, r²SCAN+rVV10 overbound by a mean 12% (28% in the four with a halogen), where RPBE erred by 5%.", "In a random 44 steps with a whole barrier, a harder search from another seed moved that by a mean 0.04 eV (3%), and lowered no highest saddle by over 0.05 eV, but in two it found only a barrier 0.3 or 0.5 eV (5 or 48%) higher. Of eight with a partial or stray path, it lowered one by 1.05 eV (75% of those barriers' mean). Of 11 with no barrier, it gave a saddle in one. ", "Energies are electronic ones, extrapolated to no smearing, with no zero-point, thermal or entropy terms and no spin–orbit coupling. They hold for this slab and coverage, and the slab's size wasn't varied for this case."], "reacting_bonds": {"mechanism_searched": "One Cl–Cl bond parts. The halves were drawn towards open atoms of the surface, but are free to end anywhere, or to part further.", "site_and_mechanism": "with Cl drawn to Ni and Cl to Ni", "bonds_to_break": ["Cl65–Cl66"], "pairs_that_the_search_drew_together": ["Ni49–Cl65", "Ni50–Cl66"]}, "outcome": "No barrier was found along this path. DFT followed it downhill to the reacted state. It starts 0.29 eV below the reactants apart, with the gas's nearest atom 3.6 Å from one of the surface's.", "values": [{"quantity": "barrier from the path's start to its end", "definition": "No saddle was found, in r²SCAN+rVV10. The other methods didn't test that.", "eV": {"r²SCAN+rVV10": 0.0}}, {"quantity": "reaction energy", "definition": "The energy of the path's end less that of the reactants apart. It's negative where the step releases energy. The product is the minimum in which this path ends, and may not be the lowest.", "eV": {"r²SCAN+rVV10": -5.24, "rev-vdW-DF2": -4.38, "RPBE": -3.42}, "zero_point_term_to_add_eV": {"r²SCAN+rVV10": 0.03}}], "notes": ["A separate search over sites and conformers found no product of this equation alone that lies more than 0.05 eV below this path's."], "states": {"about": "All of these are r²SCAN+rVV10's, unless a key names another method. An atom's number is its place in the cell, and a bonded neighbour is any atom within about 1.3 times the sum of the covalent radii, which at a saddle can be a mere contact. Energies count from the surface before the step, with any arriving gas far away. Atoms' moments are Hirshfeld's. Where a molecule has no bound empty level, its LUMO is a state of its box. A d band's centre is taken from 10 eV below the Fermi level to 5 eV above. The dipole is the whole cell's, and is positive where its positive end is on top.", "in_order": [{"state": "the surface before the step", "is": "a minimum", "bonded_neighbours_Å": {"Ni49": "9 Ni at 2.44 to 2.45", "Ni50": "9 Ni at 2.44 to 2.45"}, "bader_charges_e": {"Ni49": -0.03, "Ni50": -0.03}, "moments_muB": {"cell": 50.64, "Ni49": 0.81, "Ni50": 0.81}, "work_function_eV": 4.99, "d_band_centres_from_the_fermi_level_eV": {"Ni49": -1.93, "Ni50": -1.93}, "cell's_moment_by_method_muB": {"r²SCAN+rVV10": 50.6, "rev-vdW-DF2": 41.1, "RPBE": 41.9}, "dipole_e_Å": 0.0}, {"state": "the arriving gas", "is": "a molecule of Cl₂", "lengths_Å": {"Cl65–Cl66": 1.99}, "bonded_neighbours_Å": {"Cl65": "Cl66 1.99", "Cl66": "Cl65 1.99"}, "bader_charges_e": {"Cl65": 0.0, "Cl66": 0.0}, "homo_lumo_gap_eV": {"r²SCAN+rVV10": 3.47}}, {"state": "the path's start", "is": "no minimum, but the point from which DFT's free relaxation began, as the potential's search placed it", "energy_eV": -0.29, "lengths_Å": {"Cl65–Cl66": 2.0, "Ni49–Cl65": 3.76, "Ni50–Cl66": 3.59}}, {"state": "the path's end", "is": "a minimum", "energy_eV": -5.24, "lengths_Å": {"Cl65–Cl66": 4.9, "Ni49–Cl65": 2.29, "Ni50–Cl66": 2.29}, "bonded_neighbours_Å": {"Ni49": "Cl65 2.29, 9 Ni at 2.40 to 2.52", "Ni50": "Cl66 2.29, 9 Ni at 2.40 to 2.53", "Cl65": "Ni52 2.29, Ni49 2.29, Ni53 2.30", "Cl66": "Ni50 2.29, Ni51 2.29, Ni55 2.30"}, "bader_charges_e": {"Ni49": 0.13, "Ni50": 0.13, "Cl65": -0.51, "Cl66": -0.51, "sum over the atoms from the gas": -1.03}, "moments_muB": {"cell": 50.1, "Ni49": 0.75, "Ni50": 0.74, "Cl65": 0.07, "Cl66": 0.07}, "work_function_eV": 5.03, "dipole_e_Å": -0.02, "other_bonds_since_the_reactants": "Ni51–Cl66, Ni52–Cl65, Ni53–Cl65 and Ni55–Cl66 formed"}]}, "structures": {"about": "Positions in Å of the reacting groups and the atoms that hold them, with the vacuum along +z. The minima and saddles are r²SCAN+rVV10's. The slab is periodic in its plane, so two bonded atoms may be printed a cell apart.", "the path's start": "Ni49 0.01 5.65 11.99; Ni50 -1.22 7.78 12.00; Ni51 2.46 1.41 11.98; Ni52 1.24 3.53 11.98; Ni53 2.46 5.65 11.98; Ni55 0.01 9.90 11.98; Cl65 0.39 6.04 15.71; Cl66 -0.63 7.75 15.54", "the path's end": "Ni49 -0.03 5.67 12.02; Ni50 -1.23 7.74 12.02; Ni51 2.42 1.42 12.02; Ni52 1.22 3.50 12.02; Ni53 2.50 5.68 12.02; Ni55 0.05 9.92 12.02; Cl65 1.23 4.95 13.79; Cl66 -1.22 9.19 13.79"}, "run_times": ["search for the step's paths with the learned potential PET-MAD and D3(BJ) (66 atoms): 549 s on 16 vCPUs (AMD EPYC).", "starts for a second search with the learned potential PET-MAD and D3(BJ) (66 atoms): 239 s on 8 vCPUs (AMD EPYC).", "searches for saddles and their ends with a learned potential, and not DFT (66 atoms): 11 s on one shared H100.", "r²SCAN+rVV10 relaxation, with the learned potential PET-MAD choosing the steps, 5 runs (64 to 66 atoms): 530 to 775 s each on 16 vCPUs (AMD EPYC, AMD EPYC 9755).", "r²SCAN+rVV10 single point, with a search for lower electronic states, 7 runs (64 to 66 atoms): 390 to 949 s each on 16 vCPUs (AMD EPYC, AMD EPYC 9755, Intel Xeon).", "r²SCAN+rVV10 relaxation of a molecule in the DFT code, with the learned potential PET-MAD choosing the steps (2 atoms): 10 s on 8 vCPUs (AMD EPYC).", "r²SCAN+rVV10 single point of a molecule in the DFT code, with a search for lower electronic states (2 atoms): 13 s on 8 vCPUs (AMD EPYC).", "r²SCAN+rVV10 search for saddles and their ends in the DFT code, with the learned potential PET-MAD choosing the steps (66 atoms): 2,975 s on 16 vCPUs (Intel Xeon).", "rev-vdW-DF2 single point of a molecule in the DFT code, with a search for lower electronic states (2 atoms): 9 s on 8 vCPUs (AMD EPYC).", "RPBE single point of a molecule in the DFT code, with a search for lower electronic states (2 atoms): 5 s on 8 vCPUs (AMD EPYC).", "rev-vdW-DF2 single point, with a search for lower electronic states, 2 runs (64 to 66 atoms): 151 to 264 s each on 16 vCPUs (Intel Xeon).", "RPBE single point, with a search for lower electronic states, 2 runs (64 to 66 atoms): 103 to 128 s each on 16 vCPUs (AMD EPYC).", "r²SCAN+rVV10 force constants by finite differences in the DFT code, 2 runs (64 to 66 atoms): 637 to 1,443 s each on 16 vCPUs (AMD EPYC).", "r²SCAN+rVV10 force constants by finite differences in the DFT code (2 atoms): 23 s on 8 vCPUs (AMD EPYC)."]}